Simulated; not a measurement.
{"formula": "Zr2MoAl", "space_group": "P4/mmm", "property": "orbital make-up of the electronic states", "method": {"name": "r²SCAN, with Löwdin's projections of the states", "program": "our DFT code", "known_error": "In our tests on 61 crystals, our DFT code and VASP agreed within 0.05 eV on a centre and 1 point on a share nine times in ten, but another choice of orbitals often changes a share by 10 to 60% of itself, and typically moves a centre by 0.1 eV, or by 0.3 for an early metal's d and 0.7 for a metal's p."}, "notes": ["Our DFT code projects the states on free atoms' orbitals, made orthogonal by Löwdin's method, and our own script averages over energy, so counts and shares are approximate.", "A shell's centre is the mean energy of the middle 80% of its filled states, over all its element's atoms, and its marks are the means around their 10% and 90% points. Its count includes its share of the bonds, so a formally empty shell has one too.", "Energies are from the Fermi level, and states are counted down to −17 eV. A shell may have gaps between its marks, so its centre is a mean and needn't be a level. Weight in a distant band can pull a mark far out, and the centre too.", "Densities of states are of both spins, and are converged to about 5%, except beside narrow peaks and in dips. Those at the Fermi level are averaged over about 0.1 eV, so beside a steep edge they take in its tail.", "The rest of the states lies in shells that aren't named, such as most elements' outer s, or in no orbital, as between the atoms. Most metals' empty p shells aren't projected on, so their neighbours' counts and shares take in part of that weight."], "values": {"filled_shells": {"Zr 4d": {"electrons_per_atom": 3.1, "centre_eV": -1.72, "lower_mark_eV": -3.8, "upper_mark_eV": -0.4}, "Mo 4d": {"electrons_per_atom": 5.4, "centre_eV": -1.49, "lower_mark_eV": -2.9, "upper_mark_eV": -0.5}, "Al 3p": {"electrons_per_atom": 2.3, "centre_eV": -2.2, "lower_mark_eV": -4.8, "upper_mark_eV": -0.4}}, "states_at_the_fermi_level_per_eV_per_atom": 0.57, "mean_states_per_eV_per_atom_in_ranges_from_the_fermi_level": {"−1.5 to 0 eV": 1.21, "−0.3 to 0 eV": 0.71, "0 to 0.3 eV": 0.53, "0 to 1.5 eV": 0.51}, "shares_at_the_fermi_level_percent": {"Zr 4d": 39, "Mo 4d": 37, "Al 3p": 15, "the rest": 8}, "states_at_the_fermi_level_per_eV_per_atom_of_its_element": {"Zr 4d": 0.45, "Mo 4d": 0.85, "Al 3p": 0.35}}, "structure": {"cell": {"a": 3.443, "c": 6.442}, "sites": [["Zr", "2g", 0, 0, 0.2381], ["Mo", "1c", 0.5, 0.5, 0], ["Al", "1d", 0.5, 0.5, 0.5]], "relaxed_in": "r²SCAN", "starting_structure": "a calculated one from the Alexandria database"}, "ground_state": {"method": "r²SCAN", "program": "our DFT code", "energy_above_hull_meV_per_atom": 44, "magnetic_order": "none"}, "notes_on_the_results": {"notes": ["Within 1.5 eV of the Fermi level the density of states, per eV and atom and averaged over about 0.1 eV, is highest (1.90) at −1.20 eV. It stays above half of that from −1.48 to −0.28 eV. Within 1.5 eV of the Fermi level it is lowest (0.33) at +0.70 eV."]}, "run_times": {"this_property": ["Our DFT code, r²SCAN single point with density of states (4 atoms, 600 k-points, 3,610-point k-mesh for the density of states): 18 s on 4 vCPUs (AMD EPYC)."]}}